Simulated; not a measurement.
{"conductor": "NbP (TaAs type)", "space_group": "I4_1md (109)", "shape": "a free-standing (112) film whose faces are the two unlike sides of one cut, with the upper ending in Nb", "atoms_in_the_bare_cut's_repeat": "Nb10P10", "cover_on_the_upper_face": "Cl", "nominal_thickness_nm_at_r²SCAN's_lattice": 1.09, "series": ["The (112) films of NbP (TaAs type) whose faces are the two unlike sides of one cut, with the upper ending in Nb, with Cl on the upper face", "Covers on the 1.09 nm (112) film of NbP (TaAs type) whose faces are the two unlike sides of one cut, with the upper ending in Nb"], "about": "The ballistic conductance counts the channels that are open along the current, with the atoms at rest. It's the most that this perfect periodic structure could pass, with ideal contacts, and isn't a resistivity: a real line conducts far less once it's longer than a mean free path, and roughness can scatter its surface's states most.", "method": "Plane-wave PAW DFT in VASP, in r²SCAN, PBEsol, RPBE and PBEsol+SOC, at 450 eV, with the datasets P, Cl and Nb_pv, about 13 Å of vacuum and no dipole correction. The structure is r²SCAN's, and in PBEsol and RPBE it's scaled evenly to that method's own bulk volume, without being relaxed again. PBEsol+SOC adds spin–orbit coupling to PBEsol's converged potential, without further self-consistency. The self-consistent run, which gives the work function, has a Gaussian smearing of 0.06 eV, and k-points that span 60 Å or more. In its fixed potential we took the bands and their slopes at 260 k-points in r²SCAN. Our own script then continued each level linearly across its cell of that mesh, found the chemical potential at 300 K, and averaged the number of open channels over the electrons' energies. The bulk's values are calculated likewise, along the same direction, with our tests' finer mesh and shorter step, which may still leave them a few per cent too high. The nominal thickness is that of a layer that holds the conductor's atoms at the bulk's mean volume for an atom. The adsorption energy is over the bare film and half of a molecule of Cl2, at 0 K and with no zero-point energy, so a negative one binds. 1 fΩ m² is 10⁻¹⁵ Ω m², and one quantum is 77.5 µS.", "structure_found_by": "It's a flat cut through the crystal. It keeps r²SCAN's bulk lattice along its plane, in the shortest repeat. PBEsol relaxed all its atoms, both as cut and from a shaken start with no symmetry. The shaken one ended no lower, to within 7 meV, so r²SCAN then relaxed the other. Longer repeats and other packings weren't searched, so it needn't be the lowest form, and a real film might reconstruct or break up. One Cl atom in each repeat was then set on the upper face at 6 places in turn, and the whole film was shaken and relaxed in PBEsol. Those ended up to 0.00 eV apart, and r²SCAN relaxed the lowest, in any symmetry that it nearly had and that cost it no energy. Other coverages, other orders and starts beneath the face weren't tried. The cover has one atom in each repeat of the bare film, or 3.4 per nm². It's perfectly ordered, so it changes the bands but scatters nothing. Its atoms lie 4.7 Å apart, in rows that are 6.2 Å apart and run at 0° to [1-10] and 90° to [11-1]. r²SCAN's relaxation has 0.1 eV of smearing, and k-points that span 40 Å or more. With those it also tried a start with parallel moments and one with mixed signs. The cell is 0.012 eV lower with moments, so it was relaxed again with them, and the other methods start from those. Each method's final run also started from larger moments, whose state is taken, with no further relaxation, if it's over 3 meV lower. Another magnetic order may be lower still. The bare film, with which it's compared, is magnetic.", "tests": "Our sums gave free electrons' exact conductance within 1% in one, two and three dimensions, but they can miscount at a node or a small gap, usually upwards, unless the mesh there is very fine. Several metals' bulk conductances are within about 1% of those that a second code, our DFT code, gave by another method, and CoSi's and CuAl2's within 3%. A finer mesh moved most tested bulks' by at most about 1%. In seven films, of Cu, Ru, Mo, NiAl, MoP, CoSi and NbAs, a cutoff of 600 eV, 5 Å more vacuum, denser k-points or a finer mesh for the bands moved r²SCAN's conductance by at most 1.1%, its excess energy by 0.4% and its work function by 0.03 eV (0.7%). ", "lab_check": "The conductance hasn't been checked against measurements. The work functions missed our check, on 24 clean faces of ten elements, in films of 1.5 nm or more, against Derry, Kern and Worth's recommended values (as arXiv:1902.07811 quotes them). On average r²SCAN's were 0.28 eV (5.9%) off, PBEsol's 0.20 eV (4.2%) and RPBE's 0.41 eV (8.7%), mostly too low, where our mark was 5%. Their changes between faces were 38 to 43% off, against a mark of 35%, though about 89% had the right sign.", "doubts": ["Some of these results are doubtful; see the notes after them."], "results": {"r²SCAN": {"ballistic_conductance_along": {"[1-10]": {"in_quanta_of_2e2_over_h_per_nm_of_width": 2.55, "per_area_of_the_cross_section_per_fOhm_m2": 0.18, "the_bulk's_per_fOhm_m2": 0.0623, "over_the_bulk's": 2.9, "over_the_bare_film's": 1.04, "quanta_with_the_chemical_potential_shifted_by_eV": {"-0.2": 1.5, "-0.1": 1.95, "+0.1": 2.55, "+0.2": 3.15}, "percent_in_the_up_spin": 63, "conductivity_over_the_bulk's_if_all_states_had_one_lifetime": 1.09}, "[11-1]": {"in_quanta_of_2e2_over_h_per_nm_of_width": 2.21, "per_area_of_the_cross_section_per_fOhm_m2": 0.156, "the_bulk's_per_fOhm_m2": 0.035, "over_the_bulk's": 4.47, "over_the_bare_film's": 0.739, "quanta_with_the_chemical_potential_shifted_by_eV": {"-0.2": 2.01, "-0.1": 2.36, "+0.1": 2.02, "+0.2": 2.64}, "percent_in_the_up_spin": 59, "conductivity_over_the_bulk's_if_all_states_had_one_lifetime": 2.66}}, "density_of_states_at_the_chemical_potential_per_eV_and_atom_of_the_conductor": 0.448, "the_bulk's_density_of_states": 0.0444, "mean_of_the_two_faces'_work_functions_eV": 4.62, "adsorption_energy_eV_per_atom": -3.32, "moments_in_the_atoms'_spheres_muB": {"least": -0.02, "most": 0.44, "sum": 0.72}}, "PBEsol": {"lengths_scaled_by": 0.9912, "ballistic_conductance_along": {"[1-10]": {"in_quanta_of_2e2_over_h_per_nm_of_width": 2.98, "per_area_of_the_cross_section_per_fOhm_m2": 0.213, "the_bulk's_per_fOhm_m2": 0.0672, "over_the_bulk's": 3.17, "over_the_bare_film's": 0.808, "quanta_with_the_chemical_potential_shifted_by_eV": {"-0.2": 1.68, "-0.1": 2.26, "+0.1": 3.53, "+0.2": 3.79}, "conductivity_over_the_bulk's_if_all_states_had_one_lifetime": 1.25}, "[11-1]": {"in_quanta_of_2e2_over_h_per_nm_of_width": 2.74, "per_area_of_the_cross_section_per_fOhm_m2": 0.195, "the_bulk's_per_fOhm_m2": 0.0378, "over_the_bulk's": 5.17, "over_the_bare_film's": 1.15, "quanta_with_the_chemical_potential_shifted_by_eV": {"-0.2": 1.97, "-0.1": 2.27, "+0.1": 2.83, "+0.2": 2.77}, "conductivity_over_the_bulk's_if_all_states_had_one_lifetime": 3.04}}, "density_of_states_at_the_chemical_potential_per_eV_and_atom_of_the_conductor": 0.487, "the_bulk's_density_of_states": 0.0478, "mean_of_the_two_faces'_work_functions_eV": 4.61, "adsorption_energy_eV_per_atom": -3.19, "moments_in_the_atoms'_spheres_muB": "none"}, "RPBE": {"lengths_scaled_by": 1.0047, "ballistic_conductance_along": {"[1-10]": {"in_quanta_of_2e2_over_h_per_nm_of_width": 2.82, "per_area_of_the_cross_section_per_fOhm_m2": 0.199, "the_bulk's_per_fOhm_m2": 0.0644, "over_the_bulk's": 3.09, "over_the_bare_film's": 0.798, "quanta_with_the_chemical_potential_shifted_by_eV": {"-0.2": 1.58, "-0.1": 1.82, "+0.1": 2.96, "+0.2": 3.77}, "percent_in_the_up_spin": 59, "conductivity_over_the_bulk's_if_all_states_had_one_lifetime": 1.15}, "[11-1]": {"in_quanta_of_2e2_over_h_per_nm_of_width": 2.34, "per_area_of_the_cross_section_per_fOhm_m2": 0.165, "the_bulk's_per_fOhm_m2": 0.0364, "over_the_bulk's": 4.53, "over_the_bare_film's": 1.02, "quanta_with_the_chemical_potential_shifted_by_eV": {"-0.2": 1.91, "-0.1": 2.21, "+0.1": 2.31, "+0.2": 2.96}, "percent_in_the_up_spin": 58, "conductivity_over_the_bulk's_if_all_states_had_one_lifetime": 2.5}}, "density_of_states_at_the_chemical_potential_per_eV_and_atom_of_the_conductor": 0.537, "the_bulk's_density_of_states": 0.0503, "mean_of_the_two_faces'_work_functions_eV": 4.46, "adsorption_energy_eV_per_atom": -2.82, "moments_in_the_atoms'_spheres_muB": {"least": -0.01, "most": 0.29, "sum": 0.45}}, "PBEsol+SOC": {"lengths_scaled_by": 0.9912, "ballistic_conductance_along": {"[1-10]": {"in_quanta_of_2e2_over_h_per_nm_of_width": 2.99, "per_area_of_the_cross_section_per_fOhm_m2": 0.213, "the_bulk's_per_fOhm_m2": 0.0602, "over_the_bulk's": 3.54, "over_the_bare_film's": 0.811, "quanta_with_the_chemical_potential_shifted_by_eV": {"-0.2": 1.71, "-0.1": 2.24, "+0.1": 3.49, "+0.2": 3.76}, "conductivity_over_the_bulk's_if_all_states_had_one_lifetime": 1.43}, "[11-1]": {"in_quanta_of_2e2_over_h_per_nm_of_width": 2.72, "per_area_of_the_cross_section_per_fOhm_m2": 0.194, "the_bulk's_per_fOhm_m2": 0.0344, "over_the_bulk's": 5.66, "over_the_bare_film's": 1.17, "quanta_with_the_chemical_potential_shifted_by_eV": {"-0.2": 1.96, "-0.1": 2.24, "+0.1": 2.76, "+0.2": 2.62}, "conductivity_over_the_bulk's_if_all_states_had_one_lifetime": 3.58}}, "density_of_states_at_the_chemical_potential_per_eV_and_atom_of_the_conductor": 0.491, "the_bulk's_density_of_states": 0.0472}}, "agreement_on_the_conductance_per_area": {"[1-10]": {"range_across_methods_as_percent_of_their_mean": 16, "it_is": "above the bulk's in every method"}, "[11-1]": {"range_across_methods_as_percent_of_their_mean": 22, "it_is": "above the bulk's in every method"}}, "inside_the_film": {"about": "In r²SCAN. The shares of the conductance along [1-10] weigh each state by its projections on the atoms' spheres, which favour d orbitals.", "layers": 10, "spacings_of_the_top_layers_in_the_bulk_and_here_A": [[0.363, 0.195], [1.827, 1.876], [0.363, 0.395]], "the_cover": {"atoms_per_nm2": 3.4, "height_over_the_conductor's_highest_atom_A": 1.91, "bonds_within_1.25_times_its_shortest_A": {"Nb": [2.56, 2.57]}, "percent_of_the_conductance": 0.9}, "percent_of_the_conductance_by_layer_from_the_top": [["Nb2", 27.1], ["P2", 1.8], ["Nb2", 12.7], ["P2", 0.8], ["Nb2", 10.8], ["P2", 0.8], ["Nb2", 11.0], ["P2", 0.7], ["Nb2", 31.6], ["P2", 1.9]]}, "structure_in_r²SCAN": {"repeat_A": [[4.7377, 0.0, 0.0], [0.0, 6.2069, 0.0]], "currents'_directions": {"[1-10]": [1.0, 0.0, 0.0], "[11-1]": [0.0, -1.0, 0.0]}, "atoms_A": [["P", 1.22, 5.827, 7.44], ["P", 2.54, 2.727, 7.441], ["Nb", 3.637, 0.524, 7.938], ["Nb", 0.122, 3.627, 7.942], ["P", 3.678, 4.959, 9.684], ["P", 0.081, 1.853, 9.683], ["Nb", 1.296, 5.85, 10.017], ["Nb", 2.463, 2.745, 10.017], ["P", 1.288, 4.06, 11.878], ["P", 2.471, 0.958, 11.885], ["Nb", 3.666, 4.949, 12.234], ["Nb", 0.093, 1.846, 12.231], ["P", 3.654, 3.161, 14.053], ["P", 0.113, 0.065, 14.047], ["Nb", 1.302, 4.058, 14.433], ["Nb", 2.47, 0.939, 14.456], ["P", 1.283, 2.306, 16.261], ["P", 2.453, 5.356, 16.38], ["Nb", 3.642, 3.147, 16.528], ["Nb", 0.085, 0.11, 16.502], ["Cl", -0.929, 1.461, 18.442]], "their_moments_muB": [0.0, 0.0, 0.05, 0.05, 0.0, 0.0, 0.0, 0.0, 0.0, 0.0, 0.01, 0.0, 0.0, -0.01, 0.0, -0.01, -0.01, -0.02, 0.18, 0.43, 0.0]}, "notes_on_the_results": {"doubts": ["It has moments in r²SCAN, unlike the bulk in these runs. r²SCAN tends to overestimate a metal's moments, so they may be too large or spurious.", "The methods differ by over half on the largest moment, which is part of their spread."]}, "run_times": ["r²SCAN relaxation of a bulk crystal, in VASP, 2 runs (4 atoms): 45 to 303 s each on 16 vCPUs (AMD EPYC, Intel Xeon).", "r²SCAN bands of a bulk crystal, in VASP (4 atoms): 7,764 s on 32 vCPUs (AMD EPYC).", "PBEsol relaxation of a bulk crystal, in VASP, 2 runs (4 atoms): 20 to 93 s each on 16 vCPUs (AMD EPYC).", "PBEsol bands of a bulk crystal, in VASP (4 atoms): 2,304 s on 32 vCPUs (AMD EPYC).", "RPBE relaxation of a bulk crystal, in VASP, 2 runs (4 atoms): 23 to 115 s each on 16 vCPUs (AMD EPYC).", "RPBE bands of a bulk crystal, in VASP (4 atoms): 3,705 s on 32 vCPUs (AMD EPYC).", "PBEsol bands with spin–orbit coupling of a bulk crystal, in VASP (4 atoms): 16,345 s on 32 vCPUs (Intel Xeon).", "PBEsol relaxation of a film, in VASP, 9 runs (20 to 21 atoms): 275 to 3,123 s each on 32 vCPUs (AMD EPYC, Intel Xeon).", "r²SCAN relaxation of a film, in VASP, 4 runs (20 to 21 atoms): 1,947 to 5,081 s each on 32 vCPUs (AMD EPYC, Intel Xeon).", "r²SCAN single point of a film, in VASP, 7 runs (20 to 21 atoms): 1,345 to 3,218 s each on 32 vCPUs (AMD EPYC, Intel Xeon).", "r²SCAN bands of a film, in VASP, 2 runs (20 to 21 atoms): 5,839 to 12,570 s each on 32 vCPUs (AMD EPYC, Intel Xeon).", "r²SCAN single point of a bulk crystal, in VASP (4 atoms): 1,030 s on 16 vCPUs (AMD EPYC).", "PBEsol bands of a film, in VASP, 2 runs (20 to 21 atoms): 2,132 to 5,738 s each on 32 vCPUs (AMD EPYC, Intel Xeon).", "PBEsol single point of a film, in VASP, 3 runs (20 to 21 atoms): 741 to 1,063 s each on 32 vCPUs (AMD EPYC, Intel Xeon).", "PBEsol single point of a bulk crystal, in VASP (4 atoms): 200 s on 16 vCPUs (Intel Xeon).", "RPBE bands of a film, in VASP, 2 runs (20 to 21 atoms): 3,518 to 5,288 s each on 32 vCPUs (AMD EPYC).", "RPBE single point of a film, in VASP, 3 runs (20 to 21 atoms): 709 to 1,189 s each on 32 vCPUs (AMD EPYC, Intel Xeon).", "RPBE single point of a bulk crystal, in VASP (4 atoms): 369 s on 16 vCPUs (AMD EPYC).", "PBEsol bands with spin–orbit coupling of a film, in VASP, 2 runs (20 to 21 atoms): 5,142 to 9,324 s each on 32 vCPUs (AMD EPYC, Intel Xeon).", "PBEsol relaxation of a film, in VASP, which ended unfinished, 2 runs (21 atoms): 2,224 to 2,768 s each on 32 vCPUs (Intel Xeon).", "r²SCAN relaxation of a molecule, in VASP, 2 runs (2 atoms): 20 to 36 s each on 16 vCPUs (Intel Xeon).", "r²SCAN single point of a molecule, in VASP (2 atoms): 18 s on 16 vCPUs (AMD EPYC).", "PBEsol relaxation of a molecule, in VASP, 2 runs (2 atoms): 10 to 11 s each on 16 vCPUs (Intel Xeon).", "PBEsol single point of a molecule, in VASP (2 atoms): 6 s on 16 vCPUs (Intel Xeon).", "RPBE relaxation of a molecule, in VASP, 2 runs (2 atoms): 8 to 14 s each on 16 vCPUs (AMD EPYC).", "RPBE single point of a molecule, in VASP (2 atoms): 9 s on 16 vCPUs (AMD EPYC)."]}